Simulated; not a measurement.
{"formula": "C11H12ClN", "space_group": "P2_1", "property": "effective masses", "method": {"name": "r²SCAN+rVV10 without spin–orbit coupling or phonons, as the bare bands' conductivity masses, averaged over each edge's carriers at 300 K", "program": "The DFT code and BoltzTraP2 26.3.1"}, "notes": ["A carrier's mass is the harmonic mean over directions.", "The distance to the next band is the least at one k-point, among the states within 0.1 eV of the edge.", "Values are capped at 50 mₑ. A heavier mass is only rough, and the interpolation's noise can make it far too light.", "Coordinates of k are in the reciprocal axes of the conventional cell.", "The remaining notes are on the crystal's structure and ground state.", "In a crystal of molecules, the gap in r²SCAN+rVV10 was typically 35 to 45% narrower than by G₀W₀ in our tests."], "structure": {"cell": {"a": 5.212, "b": 9.293, "c": 9.864, "beta": 98.89}, "sites": [["C", "2a", -0.0034, 0, 0.0713], ["C", "2a", 0.0578, 0.9972, 0.2113], ["C", "2a", 0.0846, 0.9229, 0.8443], ["C", "2a", 0.1449, 0.9206, 0.9889], ["C", "2a", 0.2332, 0.8483, 0.7648], ["C", "2a", 0.266, 0.9119, 0.2751], ["C", "2a", 0.3609, 0.8374, 0.0528], ["C", "2a", 0.3675, 0.237, 0.7365], ["C", "2a", 0.4157, 0.8326, 0.1991], ["C", "2a", 0.4488, 0.7681, 0.8271], ["C", "2a", 0.4892, 0.2625, 0.0324], ["H", "2a", 0.0565, 0.5576, 0.7254], ["H", "2a", 0.0802, 0.4857, 0.2038], ["H", "2a", 0.1667, 0.563, 0.978], ["H", "2a", 0.1398, 0.1927, 0.551], ["H", "2a", 0.1848, 0.8511, 0.6538], ["H", "2a", 0.188, 0.2603, 0.7763], ["H", "2a", 0.2791, 0.3569, 0.5535], ["H", "2a", 0.3045, 0.9105, 0.3863], ["H", "2a", 0.3226, 0.1996, 0.9877], ["H", "2a", 0.4143, 0.1239, 0.7584], ["H", "2a", 0.4341, 0.2092, 0.2358], ["H", "2a", 0.46, 0.2055, 0.5419], ["N", "2a", 0.3086, 0.2506, 0.5849], ["Cl", "2a", 0.2136, 0.5741, 0.4787]], "relaxed_in": "r²SCAN+rVV10", "starting_structure": "a measured one from the Crystallography Open Database"}, "values": {"electron_mass_mₑ": 4.9, "electron_masses_by_direction_mₑ": {"along a": 1.7, "along b": "over 50", "normal to the ab plane": "over 50"}, "electron_density_of_states_mass_mₑ": 10, "effective_density_of_conduction_states_at_300_K_per_cm3": 8.3e+20, "conduction_bottom_at": "zone-boundary point k = (0, 0, 0.5)", "distance_to_the_next_conduction_band_eV": 0.0, "hole_mass_mₑ": 4.9, "hole_masses_by_direction_mₑ": {"along b": 2.3, "at 21° from [101]": 9.7, "at 14° from [10−1]": 12}, "hole_density_of_states_mass_mₑ": 6.5, "effective_density_of_valence_states_at_300_K_per_cm3": 4.2e+20, "valence_top_at": "near k = (0.23, 0, 0.38)", "distance_to_the_next_valence_band_eV": 0.06}, "ground_state": {"method": "r²SCAN+rVV10", "program": "dft", "energy_above_hull_meV_per_atom": 131, "magnetic_order": "none"}, "notes_on_the_results": {"notes": ["Electrons, whose edge lies at the zone-boundary point k = (0, 0, 0.5): 1.70 mₑ along a, 87 along b and 110 normal to the ab plane, with a harmonic mean of 4.93. Their density-of-states mass, with all bands and valleys, is 10.3 mₑ. At the edge's own wavevector, the next band lies 0.02 eV higher. Among the states within 0.1 eV of the edge, that vertical distance falls to zero."], "on_the_method": {"known_error": "We have no test on crystals of molecules or on bands as narrow as its electrons' and holes', whose masses depend strongly on the functional, and whose real carriers often hop as small polarons."}}, "run_times": {"this_property": ["r²SCAN+rVV10 single point with band energies, 6 runs (50 atoms, 20 k-points): from 9 s (bands at 1 k-point) to 61 s (bands at 320 k-points) on 16 vCPUs (AMD EPYC), summing to 3.8 min.", "BoltzTraP2, band interpolation and Boltzmann transport (50 atoms, 4 bands, 541 irreducible k-points): 5 s on 4 vCPUs (AMD EPYC).", "Together these used 61 vCPU-minutes."]}}